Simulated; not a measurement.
{"formula": "IrGe4", "space_group": "P3_121", "property": "lattice thermal conductivity", "of": {"temperature_K": 300}, "method": {"name": "the phonons' Boltzmann equation with three-phonon, four-phonon and isotope scattering but none by electrons, and wave-like tunnelling between branches, on forces from r²SCAN", "program": "The DFT code, phono3py 4.13 and FourPhonon 1.3, with our own scripts for the force constants", "known_error": "In our test on six metals, against the lattice's part in published calculations that have the electrons' scattering, three came within 15% and three were about 2 to 4 times too high, and four carbides and nitrides that we checked for their high values were 4 to 9 times too high."}, "notes": ["The conductivity is a mean over directions, for the perfect lattice as it is at 0 K, whether or not that survives to this temperature.", "The force constants were fitted to the forces in 92 randomly displaced supercells, without the long-range forces of Born charges, which need a gap.", "In r²SCAN the crystal has no gap, or one of under 0.1 eV. Heat that electrons carry, which is most of a good metal's, is left out, and so is their scattering of phonons. In our test, InAs, InSb and black phosphorus, whose calculated gaps are under 0.1 eV, came within 13% of their measured conductivities. Cu, TiC and θ-TaN came within 15% of the lattice's part in published calculations that have that scattering, but W was 4 times as high. Al was about 2 to 3.5 times as high as published even without it. TiN, HfN, TaC and NbC, which were checked for their high values, were 4 to 9 times as high as published lattice parts.", "The strongest bonds set the cubic forces' share, which says little of a loosely held atom.", "The carriers' medians are weighted by the heat that each mode carries, and that of the free path needn't be the product of the other two. These medians follow whichever modes still carry the heat, so more scattering can raise them.", "Branches are counted from the lowest at each wavevector.", "The phonons' mesh has 567 wavevectors, and a listed mode's share of the heat is that of all its equivalent wavevectors together. The modes nearest Γ also stand for the longer waves that the mesh misses, so their shares, and those of the lowest frequencies, depend on the mesh.", "Tunnelling between branches is in the conductivity, and is left out of the shares of the heat and of the medians. Tunnelling isn't calculated again for any figure in grains, with one isotope or without four-phonon scattering.", "The grains' walls are taken to scatter every phonon.", "The heat capacity and the diffusivity too are the vibrations' alone.", "The supercells' electrons are smeared by 0.2 eV, which weakens any anomaly that comes from the Fermi surface.", "Wavevectors q are in the reciprocal axes of the conventional cell.", "The values leave out spin–orbit coupling."], "structure": {"cell": {"a": 6.233, "c": 7.805}, "sites": [["Ir", "3a", 0.3172, 0, "1/3"], ["Ge", "3b", 0.0742, 0, "5/6"], ["Ge", "3b", 0.6156, 0, "5/6"], ["Ge", "6c", 0.2194, 0.4811, 0.9501]], "relaxed_in": "r²SCAN", "starting_structure": "a calculated one from the Materials Project"}, "values": {"conductivity_W_per_m_K": 4.5, "conductivity_by_axis_W_per_m_K": {"a": 4.3, "b": 4.3, "c": 4.9}, "isotopically_pure_conductivity_W_per_m_K": 4.6, "conductivity_in_100_nm_grains_W_per_m_K": 2.5, "lattice_thermal_diffusivity_mm2_per_s": 2.0, "isochoric_heat_capacity_MJ_per_m3_K": 2.24, "heat_carriers": {"median_free_path_nm": 80, "median_speed_km_per_s": 2.5, "median_lifetime_ps": 24, "percent_of_heat_capacity_that_carries_half_the_heat": 0.43}, "frequency_below_which_heat_is_carried_cm-1": {"50%": 42, "90%": 82}, "percent_of_heat_by_frequency_cm-1": {"0 to 20": 11, "20 to 40": 37, "40 to 60": 26, "60 to 80": 16, "80 to 100": 4, "100 to 120": 2, "over 120": 5}, "percent_of_heat_by_branch": {"1": 35, "2": 24, "3": 30, "4": 2, "5": 2, "6": 0, "7 to 45": 8}, "modes_that_carry_the_most_heat": [{"branch": 3, "at": "q = (1/9, 0, 0)", "equivalent_wavevectors": 6, "frequency_cm-1": 32, "speed_km_per_s": 4.6, "lifetime_ps": 49, "percent_of_heat": 7.3}, {"branch": 1, "at": "q = (1/9, 0, 0)", "equivalent_wavevectors": 6, "frequency_cm-1": 17, "speed_km_per_s": 2.5, "lifetime_ps": 120, "percent_of_heat": 5.4}, {"branch": 3, "at": "q = (0, 0, 1/7)", "equivalent_wavevectors": 2, "frequency_cm-1": 30, "speed_km_per_s": 4.8, "lifetime_ps": 86, "percent_of_heat": 4.6}, {"branch": 2, "at": "q = (1/9, 0, 1/7)", "equivalent_wavevectors": 6, "frequency_cm-1": 25, "speed_km_per_s": 2.7, "lifetime_ps": 94, "percent_of_heat": 4.1}, {"branch": 1, "at": "q = (0, 1/9, 1/7)", "equivalent_wavevectors": 6, "frequency_cm-1": 26, "speed_km_per_s": 2.7, "lifetime_ps": 76, "percent_of_heat": 3.5}, {"branch": 3, "at": "q = (0, 1/9, 1/7)", "equivalent_wavevectors": 6, "frequency_cm-1": 43, "speed_km_per_s": 4.5, "lifetime_ps": 27, "percent_of_heat": 3.3}, {"branch": 1, "at": "q = (1/9, 0, 1/7)", "equivalent_wavevectors": 6, "frequency_cm-1": 23, "speed_km_per_s": 2.5, "lifetime_ps": 84, "percent_of_heat": 3.1}, {"branch": 2, "at": "q = (1/9, 0, 0)", "equivalent_wavevectors": 6, "frequency_cm-1": 20, "speed_km_per_s": 2.9, "lifetime_ps": 51, "percent_of_heat": 3.0}], "heat_capacity_weighted_anharmonic_linewidth_percent_of_frequency": 1.3, "cubic_forces_at_classical_thermal_displacements_percent_of_harmonic": 18, "four_phonon_percent_of_heat_carrying_phonons_scattering": 5, "tunnelling_percent_of_conductivity": 5}, "ground_state": {"method": "r²SCAN", "program": "dft", "energy_above_hull_meV_per_atom": 38, "magnetic_order": "none"}, "notes_on_the_results": {"notes": ["The conductivity would be 5% higher without four-phonon scattering, and unchanged in the relaxation-time approximation.", "Our own correction for the longest sound waves, which phono3py's mesh samples poorly, gives 16% of the conductivity.", "A separate calculation of its harmonic spectrum, by frozen waves, found no imaginary mode at its own wavevectors."]}, "run_times": {"this_property": ["Drawing of randomly displaced supercells: 2 s on 4 vCPUs (AMD EPYC).", "r²SCAN single point, 96 runs: from 16 s (45 atoms, 16 k-points) to 2.8 min (75 atoms, 48 k-points) on 16 vCPUs, summing to 90 min.", "phono3py and FourPhonon, phonon Boltzmann transport with three-phonon scattering and randomly sampled four-phonon processes, after a fit of force constants to given forces (15 atoms, 567 three-phonon q-points): 5.2 min on 16 vCPUs (AMD EPYC).", "Together these used 25 vCPU-hours."]}}